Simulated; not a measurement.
{"formula": "CaCO3", "space_group": "P321", "property": "elastic stiffness", "method": {"name": "r²SCAN, from the stresses under strains of about 1% with the atoms relaxed, at 0 K", "program": "dft", "known_error": "In our tests of r²SCAN on semiconductors and insulators without moments, the bulk modulus was typically 6% from the measured one (167 crystals), and the shear modulus 4%, mostly too high (57)."}, "notes": ["The constants are the independent ones, in Voigt's notation, with x along a and y in the plane of a and b.", "The first three moduli are a polycrystal's, as Hill's means of Reuss's and Voigt's bounds, and they give the sound speeds and the Debye temperature. The hydrostatic bulk modulus is a single crystal's, in the limit of zero pressure. The minimum conductivity is Cahill's estimate of what vibrations alone would carry in the same solid fully disordered, at high temperature, and isn't the crystal's.", "An elastically stable crystal can still have unstable vibrations.", "The remaining notes are on the crystal's structure and ground state.", "The gap in r²SCAN is typically 20 to 30% too narrow, by our tests."], "caution": "Some of these results are doubtful; see the notes after them.", "values": {"bulk_modulus_GPa": 82.8, "shear_modulus_GPa": 27.5, "young_modulus_GPa": 74.4, "poisson_ratio": 0.35, "elastically_stable": true, "elastic_constants_GPa": {"C11": 152, "C12": 66.2, "C13": 58.6, "C33": 96.7, "C44": 24.3, "C14": 18.0}, "density_g_per_cm3": 2.7, "hydrostatic_bulk_modulus_GPa": 80.3, "bulk_modulus_bounds_GPa": [80.3, 85.2], "shear_modulus_bounds_GPa": [22.3, 32.7], "universal_anisotropy_index": 2.4, "bulk_over_shear_modulus": 3.01, "young_moduli_along_x_y_z_GPa": [84.0, 84.0, 65.2], "linear_compressibilities_along_x_y_z_per_TPa": [2.68, 2.68, 7.09], "longitudinal_sound_speed_km_per_s": 6.66, "transverse_sound_speed_km_per_s": 3.2, "mean_sound_speed_km_per_s": 3.59, "debye_temperature_K": 463, "minimum_lattice_thermal_conductivity_W_per_m_K": 1.4}, "measured": ["Measured on CaCO3 (R-3c): Debye temperature 495 K (298 K, from elastic constants, sound velocities).", "Measured on CaCO3 (calcite, R-3c): Debye temperature 494.8 K (single crystal, 298 K, from elastic constants, Hill average from single-crystal elastic constants, ultrasonic pulse).", "Measured on CaCO3 (calcite, R-3c): Debye temperature 494.5 K (single crystal, 298 K, from elastic constants, Hill average from single-crystal elastic constants, ultrasonic pulse).", "Measured on CaCO3 (calcite, R-3c): Poisson's ratio 0.32 (isotropic polycrystal average).", "Measured on CaCO3 (calcite, R-3c): Poisson's ratio 0.316.", "Measured on CaCO3 (calcite, R-3c): Poisson's ratio 0.31.", "Measured on CaCO3 (R-3c): Young's modulus 88.3 GPa (polycrystal, 298 K, pressed powder compact, extrapolated to zero porosity, four-point beam flexure).", "Measured on CaCO3 (calcite, R-3c): Young's modulus 84.3 GPa.", "Measured on CaCO3 (calcite, R-3c): Young's modulus 84 GPa (polycrystal, quasi-isotropic average).", "Measured on CaCO3 (calcite, R-3c): bulk modulus 76.8 GPa.", "Measured on CaCO3 (calcite, R-3c): bulk modulus 76.8 GPa (isotropic polycrystalline average).", "Measured on CaCO3 (R-3c): bulk modulus 67 GPa (powder, synchrotron X-ray diffraction to 1.75 GPa).", "Measured on CaCO3 (R-3c): density 2.7 g/cm³ (298 K).", "Measured on CaCO3 (trigonal (marble), R-3c): density 2.71 g/cm³.", "Measured on CaCO3 (calcite, R-3c): density 2.71 g/cm³ (298 K).", "Measured on CaCO3 (calcite, R-3c): longitudinal speed of sound 6.26 km/s.", "Measured on CaCO3 (calcite, R-3c): longitudinal speed of sound 6.34 km/s.", "Measured on CaCO3 (calcite, R-3c): longitudinal speed of sound 6.647 km/s (298 K, Hill average of single-crystal stiffnesses, ultrasonic pulse).", "Measured on CaCO3 (calcite, R-3c): shear modulus 32 GPa (isotropic polycrystal average).", "Measured on CaCO3 (calcite, R-3c): shear modulus 32 GPa.", "Measured on CaCO3 (calcite, R-3c): transverse speed of sound 3.42 km/s.", "Measured on CaCO3 (calcite, R-3c): transverse speed of sound 3.44 km/s (isotropic polycrystal average).", "Measured on CaCO3 (calcite, R-3c): transverse speed of sound 3.24 km/s (average for zero-porosity isotropic aggregate)."], "structure": {"cell": {"a": 4.978, "c": 8.618}, "sites": [["Ca", "1a", 0, 0, 0], ["Ca", "2d", "1/3", "2/3", 0.3347], ["C", "1b", 0, 0, 0.5], ["C", "2d", "1/3", "2/3", 0.8296], ["O", "3f", 0.7417, 0, 0.5], ["O", "6g", 0.077, 0.4063, 0.8297]], "relaxed_in": "r²SCAN", "starting_structure": "a calculated one from the Materials Project"}, "ground_state": {"method": "r²SCAN", "program": "dft", "energy_above_hull_meV_per_atom": 8, "magnetic_order": "none"}, "notes_on_the_results": {"notes": ["The crystal is so anisotropic that its polycrystal's shear modulus, and what follows from that, is only a rough guide.", "The remaining notes are on the crystal's structure and ground state.", "The crystal's relaxation began in space group C2 with 15 atoms in the primitive cell, and ended within 0.03 Å of the higher symmetry of space group P321.", "The crystal lies 8 meV per atom above another structure of this formula, a measured one (COD 9000965) in space group R-3c."]}, "run_times": {"this_property": ["r²SCAN relaxation in a fixed cell for the elastic constants, 9 runs (15 atoms, 96 k-points): from 7 s (1 step) to 29 s (5 steps) on 16 vCPUs (AMD EPYC), summing to 2.7 min."]}}